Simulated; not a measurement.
{"formula": "Rb3Tb2DyO6", "space_group": "C2/m", "property": "Bader charges", "method": {"name": "r²SCAN, with Bader's analysis of the density", "program": "our DFT code", "known_error": "In our tests on ten compounds of lanthanides with 4f in the core, our DFT code's charge on the lanthanide was 0.03 to 0.08 e higher than VASP's, and no other element's differed by more."}, "notes": ["A Bader charge is not an oxidation state: in a salt it's usually smaller, and in an alloy it also counts how the atoms share the space.", "Our own script averages the atoms' charges, and gives any maximum of the density on a bond between two like atoms of a non-metal or metalloid to those atoms.", "The remaining notes are on the crystal's structure and ground state.", "Tb and Dy are calculated as trivalent, with their 4f electrons held in the core, so those moments and levels are left out. Their PAW files are pslibrary's, regenerated with an added f projector that was set by agreement with VASP.", "Tb's filled 4f level can really lie above the anions' bands, and narrow the gap greatly.", "The gap in r²SCAN is usually too narrow, unless a real 4f level lies inside it."], "values": {"mean_charges_e": {"Rb": 0.81, "Tb": 2.12, "Dy": 2.12, "O": -1.46}, "mean_basin_volumes_Å3": {"Rb": 23.0, "Tb": 14.4, "Dy": 13.9, "O": 15.8}}, "structure": {"cell": {"a": 6.051, "b": 10.481, "c": 6.819, "beta": 107.21}, "sites": [["Rb", "2a", 0, 0, 0], ["Rb", "4g", 0, 0.3335, 0], ["Tb", "4h", 0, 0.1667, 0.5], ["Dy", "2d", 0, 0.5, 0.5], ["O", "4i", 0.2271, 0, 0.6764], ["O", "8j", 0.2247, 0.3341, 0.6764]], "relaxed_in": "r²SCAN", "starting_structure": "a calculated one from the Alexandria database"}, "ground_state": {"method": "r²SCAN", "program": "our DFT code", "energy_above_hull_meV_per_atom": 0, "magnetic_order_without_4f_moments": "none"}, "run_times": {"this_property": ["Our DFT code, r²SCAN single point with Bader charges (12 atoms, 180 k-points): 40 s on 4 vCPUs (Intel Xeon)."]}}